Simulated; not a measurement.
{"property": "core-level binding energies and their shifts (XPS)", "surface": "bare Si(100), with buckled dimers (p(2×2))", "species": "SiMe3(NHSiMe3) (hexamethyldisilazane), after a reaction on the surface. It is split into C3H9Si (bonded to the surface's Si) and C3H10NSi (bonded to the surface's Si). Within the adsorbate 1 Si–N bond opened.", "structure_from": "r²SCAN+rVV10 in our DFT code relaxed it, after a search with a learned potential. That search was for the whole adsorbate and met this product on the way, so other products may lie lower, and the barrier to it wasn't calculated. In that functional it lies at -2.57 eV from the clean slab and the free adsorbate.", "series": ["Core levels of the products of the adsorption of trimethylsilyl compounds, Me3SiX, on bare Si(100), with buckled dimers (p(2×2)), changing the group X", "Core levels of the products of the adsorption of SiMe3(NHSiMe3) on the bare (100) faces of group IV, changing the crystal", "Core levels of the products of the adsorption of SiMe3(NHSiMe3) on Si(100), changing how the surface is ended"], "slab": "The slab was cut from the bulk crystal, with 7 atomic layers and an H-capped back. The lowest 2 layers and their H are held. Here its cell has 58 Si, 35 H, 6 C and N in all, on 1.18 nm², which makes 0.85 of the added species per nm². The p(2×2) buckling stands in for the real face's closely related c(4×2).", "definition": "A binding energy is the energy that takes one electron out of that atom's core shell, with the other electrons relaxed and the nuclei held, as in the main line of an X-ray photoelectron spectrum (XPS). It counts from the clean face's vacuum level, with the substrate's own lines held where they are on the clean face, as spectra are aligned in practice. A measured spectrum counts from the sample's Fermi level, and so lies several eV lower, so it's the distances between the lines here, the substrate's included, that compare with one. A shift is this line less the other, so that a positive one is a higher binding energy. Its initial-state part is the change in the depth of the shell's Kohn–Sham level without a hole, and its final-state part is the rest, which is negative where the hole is better screened. Satellites, multiplets and vibrations are left out.", "method": "Plane-wave PAW DFT in VASP 6.6.1, in r²SCAN, HSE06 and PBEsol, all on that one structure, with a cutoff of 450 eV, real-space projectors, Gaussian smearing of 0.05 eV, a shifted 2×2 mesh, and the Coulomb kernel cut off across the vacuum. The PAW files are Si_GW, H, C and N_GW. Each energy is the difference of two self-consistent total energies, with and without the hole (ΔSCF). The hole is spherical and has no spin, and the rest of the core is frozen. The runs have no spin. The electron leaves the slab. Our own classical correction turns the thin slab, with a hole in every cell, into a thick solid with one hole. It treats the hole as a charge in a layered dielectric (after Komsa and Pasquarello, Phys. Rev. Lett. 110, 095505, 2013), whose permittivity is the slab's own answer to a field in r²SCAN. With a hole the bands' fillings are held, with few or no empty bands, so VASP's warnings of too few bands and of their order are expected. The energy is minimised until a step gains under 3 meV, or for at most 16 steps (twice, if those still gain over 30), in PBEsol from the ground state's orbitals, and then in each other functional from the last one's. That aims at the state which grows out of the ground state, though where the hole pulls an empty level down, electrons can drift into it. HSE06 took one point of that mesh, plus r²SCAN's change from there to the whole mesh. Charges are Bader's, from critic2, and count the hole's own. They're only a rough guide to a shift, since a hole makes its atom's basin swell, and the border between two atoms of one element moves easily. So a species' gain of Bader electrons overstates what the hole draws from the slab, most of all where its atom is bonded to the surface. A bond here is a distance within about 0.4 Å of the sum of two covalent radii. For H that is 0.3 Å, so a line's fragment may be named without an H that bridges to the surface.", "scale": "The calculation gives only differences, so each functional is made to match one measured line of each element, which no shift depends on: Si 2p3/2 at 107.1 eV in SiH4 gas (our estimate from the 107.3 eV that Ozaki et al., 2016 give for Si 2p, which we take for the doublet's centre); N 1s at 405.52 eV in NH3 gas (as given by Jana and Herbert, 2023); C 1s at 290.84 eV in CH4 gas (as given by Wang and Chong, 2025).", "known_errors": "Our lab check was on bare and ended faces of Si, Ge, diamond and SiC, small organic molecules on Si and Ge, and bare III–V faces. r²SCAN missed 31 measured shifts between two lines of one element in one sample by 0.12 eV on average, or 25% of their mean size (HSE06 by 0.12 eV and PBEsol by 0.14 eV), and by 0.6 at most, and had the right sign in 24 of the 25 of 0.2 eV or more. It missed 6 distances between lines of unlike elements by 0.17 eV on average, or 0.06% (HSE06 by 0.16 eV and PBEsol by 0.24 eV), and by 0.3 at most. In a change of those from one species or surface to another it missed by 0.23 eV, or 25% of the changes' mean size. That met our own marks. It had no case like this one, with such a species on this sort of substrate, so these values' errors may be larger. On the molecules by which we chose the PAW files, r²SCAN's shifts differed on average from those of all-electron PySCF, whose whole core relaxes, by 0.18 eV for Si (7%; 6 molecules; 0.11 eV in the final-state part alone), 0.04 eV for N (1%; 8 molecules; 0.02 eV in the final-state part alone) and 0.05 eV for C (1%; 10 molecules; 0.03 eV in the final-state part alone). In tests on a few insulators and semiconductors, a line moved by 0.03 eV on average and 0.16 at most with the holes twice as far apart, at the same coverage (21 holes, in PBEsol); by 0.03 eV on average and 0.10 at most with a thicker slab (9 holes, in PBEsol); by 0.01 eV on average and 0.08 at most with a finer k-mesh (15 holes, in PBEsol); by 0.03 eV on average and 0.13 at most with a cutoff of 600 eV and exact projectors (9 holes, in r²SCAN). No shift of a surface species from a free molecule was checked against measurements, and such a one also has the error of the face's vacuum level. The lines are for this coverage, and include the field of the species in the other cells. In three PBEsol tests outside metals, a quarter of the coverage moved a line by 0.14 to 0.37 eV, or 14 to 27% of the species' change to the vacuum level. A line also depends on its structure: bonds 0.02 Å shorter moved one molecule's Hf 4f by 0.22 eV.", "substrate": {"about": "Its own lines are of a hole on one atom near the clean slab's middle, which is only 4 Å under its outermost atoms, moved by their initial-state shifts to the mean of that element's atoms there.", "binding_energy_eV": {"Si 2p3/2": {"r²SCAN": 104.24, "HSE06": 104.29, "PBEsol": 104.34}}, "standard_deviation_of_those_atoms'_levels_in_r²SCAN_eV": {"Si": 0.17}, "electronic_permittivity_in_the_slab's_middle_in_r²SCAN": 12.2, "change_of_the_vacuum_level_from_the_clean_face's_in_r²SCAN_eV": -0.71}, "lines": [{"line": "Si 2p3/2", "atom": "Si1", "which_is": "Si in C3H9Si, bonded to 3 C, and to Si of the surface", "atoms_like_it_with_itself": 1, "bond_lengths_ang": {"C": [1.87, 1.88, 1.88], "surface Si": [2.36]}, "height_over_the_clean_face's_outermost_heavy_atom_ang": 1.9, "binding_energy_eV": {"r²SCAN": 104.87, "HSE06": 104.88, "PBEsol": 104.85}, "shifts": [{"from": "the substrate's own line", "eV": {"r²SCAN": 0.62, "HSE06": 0.59, "PBEsol": 0.51}, "initial-state_part_in_r²SCAN_eV": -0.4, "final-state_part_in_r²SCAN_eV": 1.02}, {"from": "free SiMe3(NHSiMe3)'s Si bonded to N and 3 C", "eV": {"r²SCAN": -1.03, "HSE06": -1.03, "PBEsol": -1.03}, "initial-state_part_in_r²SCAN_eV": 0.97, "final-state_part_in_r²SCAN_eV": -2.0}], "in_r²SCAN": {"bader_charge_without_and_with_the_hole_e": [2.34, 0.97], "species'_gain_of_bader_electrons_with_the_hole": 1.01, "correction_for_the_hole's_images_already_included_eV": 2.83}}, {"line": "N 1s", "atom": "N2", "which_is": "N in C3H10NSi, bonded to H and Si, and to Si of the surface", "atoms_like_it_with_itself": 1, "bond_lengths_ang": {"H": [1.02], "Si": [1.75], "surface Si": [1.73]}, "height_over_the_clean_face's_outermost_heavy_atom_ang": 1.3, "binding_energy_eV": {"r²SCAN": 402.45, "HSE06": 402.41, "PBEsol": 402.48}, "shifts": [{"from": "free SiMe3(NHSiMe3)'s N bonded to H and 2 Si", "eV": {"r²SCAN": -0.66, "HSE06": -0.71, "PBEsol": -0.71}, "initial-state_part_in_r²SCAN_eV": 1.25, "final-state_part_in_r²SCAN_eV": -1.91}], "in_r²SCAN": {"bader_charge_without_and_with_the_hole_e": [-1.96, -1.56], "species'_gain_of_bader_electrons_with_the_hole": 0.17, "correction_for_the_hole's_images_already_included_eV": 2.77}}, {"line": "C 1s", "atom": "C3", "which_is": "C in C3H9Si, bonded to 3 H and Si", "atoms_like_it_with_itself": 3, "bond_lengths_ang": {"H": [1.09, 1.09, 1.09], "Si": [1.88]}, "height_over_the_clean_face's_outermost_heavy_atom_ang": 3.0, "binding_energy_eV": {"r²SCAN": 289.15, "HSE06": 289.15, "PBEsol": 289.13}, "shifts": [{"from": "free SiMe3(NHSiMe3)'s C bonded to 3 H and Si", "eV": {"r²SCAN": -0.44, "HSE06": -0.46, "PBEsol": -0.51}, "initial-state_part_in_r²SCAN_eV": 1.05, "final-state_part_in_r²SCAN_eV": -1.49}], "in_r²SCAN": {"bader_charge_without_and_with_the_hole_e": [-0.64, -1.41], "species'_gain_of_bader_electrons_with_the_hole": 0.54, "range_of_the_like_atoms'_initial-state_shifts_from_this_one_eV": [-0.03, 0.04], "correction_for_the_hole's_images_already_included_eV": 3.05}}, {"line": "Si 2p3/2", "atom": "Si4", "which_is": "Si in C3H10NSi, bonded to N and 3 C", "atoms_like_it_with_itself": 1, "bond_lengths_ang": {"N": [1.75], "C": [1.87, 1.87, 1.87]}, "height_over_the_clean_face's_outermost_heavy_atom_ang": 2.6, "binding_energy_eV": {"r²SCAN": 105.41, "HSE06": 105.38, "PBEsol": 105.34}, "shifts": [{"from": "the substrate's own line", "eV": {"r²SCAN": 1.16, "HSE06": 1.09, "PBEsol": 1.0}, "initial-state_part_in_r²SCAN_eV": -0.49, "final-state_part_in_r²SCAN_eV": 1.65}, {"from": "free SiMe3(NHSiMe3)'s Si bonded to N and 3 C", "eV": {"r²SCAN": -0.49, "HSE06": -0.53, "PBEsol": -0.54}, "initial-state_part_in_r²SCAN_eV": 0.89, "final-state_part_in_r²SCAN_eV": -1.38}], "in_r²SCAN": {"bader_charge_without_and_with_the_hole_e": [2.87, 2.12], "species'_gain_of_bader_electrons_with_the_hole": 0.17, "correction_for_the_hole's_images_already_included_eV": 3.03}}, {"line": "C 1s", "atom": "C5", "which_is": "C in C3H10NSi, bonded to 3 H and Si", "atoms_like_it_with_itself": 3, "bond_lengths_ang": {"H": [1.09, 1.09, 1.09], "Si": [1.87]}, "height_over_the_clean_face's_outermost_heavy_atom_ang": 3.4, "binding_energy_eV": {"r²SCAN": 288.9, "HSE06": 288.88, "PBEsol": 288.9}, "shifts": [{"from": "free SiMe3(NHSiMe3)'s C bonded to 3 H and Si", "eV": {"r²SCAN": -0.69, "HSE06": -0.72, "PBEsol": -0.74}, "initial-state_part_in_r²SCAN_eV": 0.7, "final-state_part_in_r²SCAN_eV": -1.39}], "in_r²SCAN": {"bader_charge_without_and_with_the_hole_e": [-0.64, -1.38], "species'_gain_of_bader_electrons_with_the_hole": 0.27, "range_of_the_like_atoms'_initial-state_shifts_from_this_one_eV": [-0.04, 0.08], "correction_for_the_hole's_images_already_included_eV": 3.13}}, {"line": "Si 2p3/2", "atom": "Si6", "which_is": "surface Si bonded to 3 Si, and to N of the species", "atoms_like_it_with_itself": 1, "bond_lengths_ang": {"Si": [2.37, 2.37, 2.45], "species N": [1.73]}, "height_over_the_clean_face's_outermost_heavy_atom_ang": -0.2, "binding_energy_eV": {"r²SCAN": 104.74, "HSE06": 104.79, "PBEsol": 104.77}, "shifts": [{"from": "the substrate's own line", "eV": {"r²SCAN": 0.5, "HSE06": 0.5, "PBEsol": 0.43}, "initial-state_part_in_r²SCAN_eV": 0.22, "final-state_part_in_r²SCAN_eV": 0.28}], "in_r²SCAN": {"bader_charge_without_and_with_the_hole_e": [0.92, -0.23], "correction_for_the_hole's_images_already_included_eV": 2.54}}, {"line": "Si 2p3/2", "atom": "Si7", "which_is": "surface Si bonded to 3 Si, and to Si of the species", "atoms_like_it_with_itself": 1, "bond_lengths_ang": {"Si": [2.36, 2.37, 2.45], "species Si": [2.36]}, "height_over_the_clean_face's_outermost_heavy_atom_ang": -0.2, "binding_energy_eV": {"r²SCAN": 104.12, "HSE06": 104.2, "PBEsol": 104.23}, "shifts": [{"from": "the substrate's own line", "eV": {"r²SCAN": -0.12, "HSE06": -0.09, "PBEsol": -0.11}, "initial-state_part_in_r²SCAN_eV": -0.2, "final-state_part_in_r²SCAN_eV": 0.08}], "in_r²SCAN": {"bader_charge_without_and_with_the_hole_e": [-0.04, -1.42], "correction_for_the_hole's_images_already_included_eV": 2.55}}], "agreement_of_the_functionals": {"shifts_whose_sign_they_agree_on": 8, "shifts_whose_sign_they_disagree_on": 0, "other_shifts_within_0.1_eV_of_zero_in_one_or_more": 1, "their_mean_span": "0.07 eV, or 11% of the shifts' mean size"}, "clean_face's_top_atoms'_binding_energies_in_r²SCAN_eV": ["Si bonded to 3 Si, 0.0 Å deep: 103.74", "Si bonded to 4 Si, 1.5 Å deep: 104.27", "Si bonded to 3 Si, 0.7 Å deep: 104.46"], "structure": {"about": "In Å, with z along the outward normal. The atoms with lines are numbered, and the rest of the species and the slab's nearest atoms follow.", "cell_ang": [[10.872, 0.0, 0.0], [0.0, 10.872, 0.0], [0.0, 0.0, 24.0]], "atoms": ["Si1 0.00 0.00 0.00", "N2 -2.99 3.09 -0.55", "C3 0.08 1.48 1.15", "Si4 -4.14 2.76 0.72", "C5 -3.87 1.08 1.48", "Si6 -2.56 2.46 -2.10", "Si7 -0.82 0.73 -2.09", "C -1.09 -1.38 0.65", "H -2.15 -1.10 0.68", "H -0.99 -2.26 0.01", "H -0.79 -1.66 1.66", "C 1.72 -0.70 -0.25", "H 2.14 -1.04 0.71", "H 2.42 0.03 -0.67", "H 1.68 -1.56 -0.92", "H -0.89 1.98 1.23", "H 0.80 2.21 0.78", "H 0.39 1.18 2.15", "C -5.91 2.84 0.12", "C -3.85 4.10 1.99", "H -6.20 3.88 -0.09", "H -6.58 2.44 0.88", "H -6.06 2.26 -0.79", "H -4.00 0.29 0.74", "H -2.87 0.98 1.92", "H -4.60 0.90 2.27", "H -4.53 3.99 2.84", "H -4.03 5.09 1.55", "H -2.83 4.08 2.37", "H -2.39 3.88 -0.31", "Si -1.64 -1.07 -3.38", "Si -1.52 4.17 -3.37", "Si 0.97 1.57 -3.38", "Si -4.30 1.41 -3.32", "Si -7.74 -3.26 -2.63", "Si -6.15 -4.80 -1.90", "Si -5.27 -0.31 -1.97", "Si -10.75 -5.72 -1.92", "Si -6.93 -1.22 -3.39", "Si -7.06 -6.47 -3.33", "Si -9.81 -4.07 -3.33", "Si -2.99 0.21 -4.86", "Si -0.29 2.89 -4.89"]}, "run_times": ["the ground state of a slab in VASP, in PBEsol and then r²SCAN, with its answer to a field (100 atoms): 667 s on 16 vCPUs (AMD EPYC).", "the ground state of a slab in VASP, in PBEsol and then r²SCAN and then HSE06 (100 atoms): 671 s on 16 vCPUs (AMD EPYC).", "a core hole of a slab in VASP, in PBEsol and then r²SCAN, 7 runs (100 atoms): 205 to 355 s each on 16 vCPUs (AMD EPYC, Intel Xeon).", "a core hole of a slab in VASP, in PBEsol and then r²SCAN and then HSE06, 7 runs (100 atoms): 286 to 527 s each on 16 vCPUs (AMD EPYC, Intel Xeon)."]}